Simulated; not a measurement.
{"formula": "RbSbSeS", "space_group": "P-1", "property": "Bader charges", "method": {"name": "r²SCAN+rVV10, with Bader's analysis of the density", "program": "our DFT code", "known_error": "In our tests on over 100 crystals, our DFT code's and VASP's mean charges of an element differed by 0.01 e in the median, and by about 0.3 e at most, in perchlorates, where our DFT code's match a calculation with all the electrons."}, "notes": ["A Bader charge is not an oxidation state: in a salt it's usually smaller, and in an alloy it also counts how the atoms share the space.", "Our own script averages the atoms' charges, and gives any maximum of the density on a bond between two like atoms of a non-metal or metalloid to those atoms.", "The values leave out spin–orbit coupling.", "The remaining notes are on the crystal's structure and ground state.", "The gap in r²SCAN+rVV10 is typically 20 to 30% too narrow, by our tests."], "structure": {"cell": {"a": 6.501, "b": 6.821, "c": 7.033, "alpha": 113.93, "beta": 106.69, "gamma": 93.77}, "sites": [["Rb", "2i", 0.1568, 0.3606, 0.2485], ["Sb", "2i", 0.4187, 0.0926, 0.7688], ["Se", "2i", 0.2109, 0.8839, 0.2957], ["S", "2i", 0.3582, 0.7423, 0.7781]], "relaxed_in": "r²SCAN+rVV10", "starting_structure": "a calculated one from the Open Quantum Materials Database"}, "values": {"mean_charges_e": {"Rb": 0.81, "Sb": 1.06, "Se": -0.87, "S": -1.0}, "mean_basin_volumes_Å3": {"Rb": 28.9, "Sb": 30.0, "Se": 39.3, "S": 34.7}}, "ground_state": {"method": "r²SCAN+rVV10", "program": "our DFT code", "energy_above_hull_meV_per_atom": 17, "magnetic_order": "none"}, "run_times": {"this_property": ["Our DFT code, r²SCAN+rVV10 single point with Bader charges (8 atoms, 150 k-points): 8 s on 16 vCPUs (AMD EPYC)."]}}